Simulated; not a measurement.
{"material": "HfO2 with Si on 12.5% of the cation sites, with the dopants filling adjacent cation planes in turn, normal to the polar phase's a axis, stress-free", "wanted": "its permittivity, stiffness and piezoelectric constants", "series": ["HfO2 with 4 Si on cation sites, in a cell of 32 formula units, stress-free: the dopants' arrangement changes", "HfO2 with 4 X on cation sites, in a cell of 32 formula units, with the dopants filling adjacent cation planes in turn, normal to the polar phase's a axis, stress-free: the element X changes"], "method": "Plane-wave PAW DFT in our DFT code, at 0 K, in a neutral periodic cell of 32 formula units, Hf28Si4O64, with a smooth cutoff centred at 570 eV (510 in HSE06). Structures were searched with the learned potential PET-MAD, and relaxed on the forces of r²SCAN+rVV10. The search for the tetragonal phase leans against forms in which Hf and Zr lose their eighth bond, so such a form can lie lower. The cell's edges are relaxed and its angles held, but for the monoclinic one. Values in r²SCAN, PBEsol, LDA and HSE06 are each relaxed again in that functional, on its own lattice. Gaps are between the last filled and the first empty level on four k-points that include Γ, after a search for lower electronic states. Optical permittivities and Born charges are by perturbation theory, on k-points that our DFT code refines. The ions' harmonic response, the stiffness and the Berry phases are by finite differences on the k-point (¼, ¼, ¼), and in HSE06 on those four points.", "definitions": "Permittivities are relative and at fixed strain, stiffnesses are at fixed field, and piezoelectric constants are the proper ones. All are those of one domain, with no part from moving walls, hopping defects or a change of phase. Axes 1, 2 and 3 are x, y and z, which lie along or near each cell's a, b and c. In the polar phase a is the long axis, and c points along the polarisation as counted from the fluorite structure. The tetragonal phase has a cell like the fluorite's, and its fourfold axis is that of its largest shift, which is usually a. d33f is along c, with the plane across it clamped. A mean is a third of the trace. The effective polar frequency is that at which one vibration with all the Born charges' strength would give the ions' part of the permittivity. The shifts are means along axis 3, for a field or a strain along it, and linearity is tested only there. Coordinations are Hoppe's effective ones.", "known_errors": ["Mean errors of r²SCAN+rVV10 against measurements at room temperature, with marks that were set beforehand: monoclinic and polar fluorites' static permittivity, 17% on 4 values (mark 25%); bulk yttria-stabilised zirconia's static permittivity, 21% on 4 values (mark 20%) and 44% on 1 change with doping, which misses; doped tetragonal and cubic films' static permittivity, 41% on 6 values (mark 25%), which misses; yttria-stabilised zirconia's optical permittivity, 9% on 1 value (mark 10%).", "For HfO2 and its alloys alone, the sizes were off by these amounts: static permittivity −31 to +145% (8 values).", "For ZrO2 and its alloys alone, the sizes were off by these amounts: static permittivity −11 to +27% (6 values); optical permittivity +9% (1 value).", "Laboratories differ by up to about half on these permittivities. Stiffnesses, piezoelectric constants, strained films and uncompensated vacancies weren't checked against measurements.", "Against denser k-meshes, in one or two doped cells, the semilocal permittivities, stiffnesses and e33 moved by 0.2% at most, and the shears' e by under 2%, but the one k-point splits tetragonal HfO2's two equal principal values by up to 6%.", "In 16 polar cells VASP, along our DFT code's patterns of shifts, differed on average by 2.9% in the ions' part of ε33, 3.7% in e33 and 0.6% in C33.", "In 3 doped hafnias, the standard deviation between two or three quasi-random arrangements was 0 to 2% in the monoclinic phase's mean static permittivity, 1 to 5% in the polar one's, 18 to 39% in the tetragonal one's and 7 to 43% in e33.", "In 5 doped zirconias, the standard deviation between two or three quasi-random arrangements was 0 to 1% in the monoclinic phase's mean static permittivity, 1 to 10% in the polar one's, 2 to 7% in the tetragonal one's and 3 to 32% in e33."], "doubts": ["Some of these results are doubtful; see the notes after them."], "phases": {"polar orthorhombic (Pca2₁)": {"mean_static_permittivity": {"r²SCAN+rVV10": 21.8, "r²SCAN": 22.6, "PBEsol": 23.1, "LDA": 21.9, "HSE06": 22.0}, "static_permittivity_11_22_33": {"r²SCAN+rVV10": [18.1, 22.8, 24.4], "r²SCAN": [18.5, 23.9, 25.5], "PBEsol": [19.2, 24.6, 25.5], "LDA": [18.4, 23.3, 24.1], "HSE06": [17.9, 23.0, 25.1]}, "mean_optical_permittivity": {"r²SCAN+rVV10": 4.6, "r²SCAN": 4.58, "PBEsol": 5.0, "LDA": 5.02, "HSE06": 4.31}, "e33_C_per_m2": {"r²SCAN+rVV10": -1.22, "r²SCAN": -1.12, "PBEsol": -1.18, "LDA": -1.36, "HSE06": -1.13}, "e31_C_per_m2": {"r²SCAN+rVV10": -1.38, "r²SCAN": -1.75, "PBEsol": -1.32, "LDA": -0.95, "HSE06": -1.81}, "e32_C_per_m2": {"r²SCAN+rVV10": -1.26, "r²SCAN": -1.22, "PBEsol": -1.23, "LDA": -1.27, "HSE06": -1.17}, "e15_C_per_m2": {"r²SCAN+rVV10": -0.22, "r²SCAN": -0.29, "PBEsol": -0.2, "LDA": -0.11, "HSE06": -0.3}, "e24_C_per_m2": {"r²SCAN+rVV10": 0.76, "r²SCAN": 0.73, "PBEsol": 0.79, "LDA": 0.85, "HSE06": 0.66}, "d33_pm_per_V": {"r²SCAN+rVV10": -1.8, "r²SCAN": -1.3, "PBEsol": -1.8, "LDA": -2.5, "HSE06": -1.4}, "d31_pm_per_V": {"r²SCAN+rVV10": -2.5, "r²SCAN": -4.2, "PBEsol": -2.4, "LDA": -0.7, "HSE06": -4.7}, "d32_pm_per_V": {"r²SCAN+rVV10": -1.7, "r²SCAN": -1.2, "PBEsol": -1.7, "LDA": -2.0, "HSE06": -0.9}, "d15_pm_per_V": {"r²SCAN+rVV10": -2.6, "r²SCAN": -4.0, "PBEsol": -2.5, "LDA": -1.0, "HSE06": -4.3}, "d24_pm_per_V": {"r²SCAN+rVV10": 8.4, "r²SCAN": 8.3, "PBEsol": 9.6, "LDA": 9.7, "HSE06": 7.4}, "d33f_pm_per_V": {"r²SCAN+rVV10": -3.12, "r²SCAN": -2.88, "PBEsol": -3.16, "LDA": -3.48, "HSE06": -2.89}, "C11_C22_C33_GPa": {"r²SCAN+rVV10": [366, 391, 393], "r²SCAN": [339, 389, 389], "PBEsol": [350, 372, 374], "LDA": [389, 391, 393], "HSE06": [328, 393, 391]}, "C23_C13_C12_GPa": {"r²SCAN+rVV10": [143, 114, 148], "r²SCAN": [142, 104, 140], "PBEsol": [137, 113, 143], "LDA": [145, 131, 160], "HSE06": [142, 98, 137]}, "C44_C55_C66_GPa": {"r²SCAN+rVV10": [95, 78, 122], "r²SCAN": [93, 70, 116], "PBEsol": [88, 72, 115], "LDA": [93, 82, 126], "HSE06": [94, 67, 116]}, "Hill_bulk_and_shear_moduli_GPa": {"r²SCAN+rVV10": [218, 107], "r²SCAN": [209, 102], "PBEsol": [209, 100], "LDA": [227, 107], "HSE06": [206, 101]}, "gap_eV": {"r²SCAN+rVV10": 4.55, "r²SCAN": 4.55, "PBEsol": 3.97, "LDA": 3.96, "HSE06": 5.72}, "lattice_constants_A": {"r²SCAN+rVV10": [5.177, 4.972, 5.021], "r²SCAN": [5.194, 4.983, 5.036], "PBEsol": [5.175, 4.974, 5.02], "LDA": [5.127, 4.934, 4.976], "HSE06": [5.192, 4.986, 5.038]}, "what_explains_them_in_r²SCAN+rVV10": {"volume_per_cation_site_A3": 32.31, "density_g_per_cm3": 9.853, "by_element": {"Si": {"coordination": 5.1, "bond_A": 1.775, "bader_charge_e": 3.3, "mean_born_charge_e": 4.19, "shift_against_O_pm_per_MV_per_cm": 0.31, "shift_against_O_pm_per_percent_of_strain": -0.87}, "Hf": {"coordination": 6.6, "bond_A": 2.122, "bader_charge_e": 2.73, "mean_born_charge_e": 5.17, "shift_against_O_pm_per_MV_per_cm": 0.85, "shift_against_O_pm_per_percent_of_strain": -0.85}, "O": {"coordination": 2.9, "bond_A": 2.042, "bader_charge_e": -1.4, "mean_born_charge_e": -2.52}}, "largest_shear_stress_that_the_held_shape_leaves_GPa": 0.8, "anions'_mean_polar_shift_A": 0.197, "effective_polar_frequency_per_cm": 308, "ions'_part_of_the_permittivity_33": {"linear": 19.8, "between fields of ±1 MV/cm": 19.8}, "with_the_ions_clamped": {"e33_C_per_m2": 0.47, "C33_GPa": 462}, "ions'_part_of_e33_C_per_m2": {"linear": -1.7, "between strains of ±0.5%": -1.7}}}, "tetragonal (P4₂/nmc)": {"mean_static_permittivity": {"r²SCAN+rVV10": 25.7, "r²SCAN": 28.8, "LDA": 24.8, "HSE06": 29.9}, "static_permittivity's_principal_values": {"r²SCAN+rVV10": [17.3, 29.4, 30.3], "r²SCAN": [17.9, 33.9, 34.5], "LDA": [17.7, 28.0, 28.9], "HSE06": [18.0, 34.1, 37.6]}, "mean_optical_permittivity": {"r²SCAN+rVV10": 4.55, "r²SCAN": 4.51, "LDA": 4.96, "HSE06": 4.25}, "Hill_bulk_and_shear_moduli_GPa": {"r²SCAN+rVV10": [192, 77]}, "gap_eV": {"r²SCAN+rVV10": 4.88, "r²SCAN": 4.87, "LDA": 4.35, "HSE06": 6.04}, "lattice_constants_A": {"r²SCAN+rVV10": [5.124, 5.069, 5.041], "r²SCAN": [5.15, 5.081, 5.055], "LDA": [5.063, 5.029, 4.995], "HSE06": [5.148, 5.083, 5.059]}, "share_of_Hf_and_Zr_with_eight_bonds_of_those_that_vacancies_allow": {"r²SCAN+rVV10": 0.5, "r²SCAN": 0.5, "LDA": 0.5, "HSE06": 0.5}, "no_value": {"PBEsol": "It distorted past our own limits for counting it as that phase. It ended 0.42 Å rms from the pure tetragonal phase, with 8 atoms over 0.7 Å from its sites, and 12% of the way to the polar phase."}, "what_explains_them_in_r²SCAN+rVV10": {"volume_per_cation_site_A3": 32.73, "density_g_per_cm3": 9.725, "by_element": {"Si": {"coordination": 4.0, "bond_A": 1.657, "bader_charge_e": 3.3, "mean_born_charge_e": 3.77, "shift_against_O_pm_per_MV_per_cm": 0.19}, "Hf": {"coordination": 6.6, "bond_A": 2.13, "bader_charge_e": 2.74, "mean_born_charge_e": 5.17, "shift_against_O_pm_per_MV_per_cm": 1.15}, "O": {"coordination": 2.8, "bond_A": 2.009, "bader_charge_e": -1.4, "mean_born_charge_e": -2.5}}, "largest_shear_stress_that_the_held_shape_leaves_GPa": 0.3, "anions'_mean_tetragonal_shift_along_a_b_c_A": [0.32, 0.03, 0.0], "effective_polar_frequency_per_cm": 272, "ions'_part_of_the_permittivity_33": {"linear": 25.7, "between fields of ±1 MV/cm": 25.8}}}, "monoclinic (P2₁/c)": {"mean_static_permittivity": {"r²SCAN+rVV10": 17.4, "r²SCAN": 17.9, "PBEsol": 18.0, "LDA": 17.3, "HSE06": 17.5}, "static_permittivity's_principal_values": {"r²SCAN+rVV10": [14.2, 18.5, 19.7], "r²SCAN": [14.5, 19.0, 20.1], "PBEsol": [14.9, 18.9, 20.3], "LDA": [14.5, 18.0, 19.3], "HSE06": [14.3, 18.7, 19.5]}, "mean_optical_permittivity": {"r²SCAN+rVV10": 4.43, "r²SCAN": 4.41, "PBEsol": 4.81, "LDA": 4.83, "HSE06": 4.15}, "Hill_bulk_and_shear_moduli_GPa": {"r²SCAN+rVV10": [211, 92]}, "gap_eV": {"r²SCAN+rVV10": 4.31, "r²SCAN": 4.32, "PBEsol": 3.72, "LDA": 3.67, "HSE06": 5.48}, "lattice_constants_A": {"r²SCAN+rVV10": [5.283, 5.109, 5.057], "r²SCAN": [5.298, 5.122, 5.073], "PBEsol": [5.277, 5.104, 5.071], "LDA": [5.226, 5.058, 5.029], "HSE06": [5.295, 5.131, 5.074]}, "what_explains_them_in_r²SCAN+rVV10": {"angles_deg": [90.0, 90.0, 99.5], "volume_per_cation_site_A3": 33.66, "density_g_per_cm3": 9.457, "by_element": {"Si": {"coordination": 4.6, "bond_A": 1.729, "bader_charge_e": 3.3, "mean_born_charge_e": 4.09, "shift_against_O_pm_per_MV_per_cm": 0.18}, "Hf": {"coordination": 6.4, "bond_A": 2.111, "bader_charge_e": 2.72, "mean_born_charge_e": 5.1, "shift_against_O_pm_per_MV_per_cm": 0.61}, "O": {"coordination": 2.9, "bond_A": 2.028, "bader_charge_e": -1.4, "mean_born_charge_e": -2.49}}, "largest_shear_stress_that_the_held_shape_leaves_GPa": 0.5, "effective_polar_frequency_per_cm": 346, "ions'_part_of_the_permittivity_33": {"linear": 14.0, "between fields of ±1 MV/cm": 14.0}}}}, "changes": {"from": "HfO2 with Si on 12.5% of the cation sites, stress-free", "the tetragonal phase's mean static permittivity": {"methods_agree_on_the_sign": "no", "note": "In at least one method the other case's tetragonal cell is far from its pure phase and is stable only as it's held."}, "the monoclinic phase's mean static permittivity": {"methods_agree_on_the_sign": "yes", "note": "In at least one method the other case's monoclinic cell is far from its pure phase."}}, "r²SCAN+rVV10_structure_of_the_polar_phase": {"cell_A": [[10.354, 0.0, 0.0], [0.0, 9.943, 0.0], [0.0, 0.0, 10.042]], "fractional_positions": {"Si": "0.9784 0.0213 0.9710; 0.9735 0.0353 0.4606; 0.0200 0.7247 0.7245; 0.0388 0.2466 0.2230", "Hf": "0.0130 0.7691 0.2742; 0.9897 0.4887 0.0085; 0.9765 0.4796 0.4915; 0.0196 0.2645 0.7469; 0.7809 0.9796 0.7554; 0.7683 0.9930 0.2469; 0.7421 0.7586 0.0097; 0.7406 0.7574 0.5107; 0.7676 0.4935 0.7544; 0.7613 0.4929 0.2540; 0.7414 0.2517 0.0019; 0.7308 0.2535 0.5045; 0.4857 0.9850 0.0032; 0.4835 0.9877 0.5076; 0.5172 0.7581 0.7563; 0.5154 0.7590 0.2584; 0.4870 0.4927 0.0034; 0.4786 0.4924 0.5029; 0.5171 0.2572 0.7538; 0.5131 0.2570 0.2496; 0.2575 0.9872 0.7610; 0.2669 0.9903 0.2567; 0.2182 0.7655 0.0085; 0.2276 0.7650 0.5184; 0.2638 0.4940 0.7520; 0.2555 0.5000 0.2458; 0.2419 0.2496 0.9950; 0.2285 0.2492 0.4898", "O": "0.8763 0.8879 0.9178; 0.8858 0.8170 0.6688; 0.8762 0.8929 0.4020; 0.8642 0.8259 0.1606; 0.9359 0.6072 0.8173; 0.8121 0.5817 0.5743; 0.9230 0.6003 0.3329; 0.8185 0.5743 0.0664; 0.8732 0.3590 0.8810; 0.8813 0.3466 0.6289; 0.8383 0.3716 0.3894; 0.9062 0.3381 0.1464; 0.9409 0.0985 0.8268; 0.8360 0.0770 0.5599; 0.9443 0.1204 0.3140; 0.8364 0.0786 0.0651; 0.6227 0.8912 0.8793; 0.6396 0.8952 0.6311; 0.6177 0.8951 0.3802; 0.6319 0.8972 0.1292; 0.6821 0.6570 0.8296; 0.5659 0.6627 0.5754; 0.6806 0.6587 0.3329; 0.5720 0.6573 0.0821; 0.6196 0.3903 0.8800; 0.6315 0.3951 0.6288; 0.6000 0.3895 0.3772; 0.6402 0.3873 0.1271; 0.6918 0.1561 0.8188; 0.5662 0.1558 0.5765; 0.6833 0.1585 0.3219; 0.5756 0.1537 0.0728; 0.3627 0.8505 0.8831; 0.3825 0.8575 0.6350; 0.3611 0.8532 0.3848; 0.3832 0.8547 0.1321; 0.4290 0.5900 0.8243; 0.3149 0.5962 0.5805; 0.4258 0.5911 0.3210; 0.3142 0.5916 0.0694; 0.3684 0.3561 0.8754; 0.3807 0.3531 0.6255; 0.3482 0.3637 0.3734; 0.3868 0.3568 0.1238; 0.4321 0.0882 0.8269; 0.3072 0.0827 0.5721; 0.4285 0.0956 0.3343; 0.3226 0.0888 0.0776; 0.1160 0.9361 0.9217; 0.1265 0.8581 0.6739; 0.1037 0.9226 0.4118; 0.1379 0.8774 0.1599; 0.1610 0.6685 0.8262; 0.0611 0.6463 0.5836; 0.1739 0.6553 0.3486; 0.0725 0.6443 0.1007; 0.1184 0.3998 0.8720; 0.1336 0.3870 0.6137; 0.0837 0.3693 0.3551; 0.1364 0.3699 0.1237; 0.1877 0.1695 0.8102; 0.0613 0.1420 0.5542; 0.1773 0.1670 0.2928; 0.0616 0.1446 0.0646"}}, "notes_on_the_results": {"doubts": ["In every method the tetragonal cell has distorted with the cell's own period, and only 50% of the Hf and Zr that could have eight bonds keep them. That can halve its permittivity."]}, "run_times": ["one phase's search with PET-MAD, and its r²SCAN+rVV10 relaxations in our DFT code, 6 runs (96 atoms): 313 to 1,080 s each on 8 vCPUs (AMD EPYC).", "r²SCAN+rVV10 relaxations and responses to fields and strains, for 3 phases, in our DFT code (96 atoms): 4,170 s on 16 vCPUs (AMD EPYC).", "the phases relaxed again in r²SCAN, in our DFT code, with steps from PET-MAD (96 atoms): 225 s on 8 vCPUs (AMD EPYC).", "r²SCAN relaxations and responses to fields and strains, for 3 phases, in our DFT code (96 atoms): 2,075 s on 16 vCPUs (AMD EPYC).", "the phases relaxed again in PBEsol, in our DFT code, with steps from PET-MAD (96 atoms): 111 s on 8 vCPUs (AMD EPYC).", "PBEsol relaxations and responses to fields and strains, for 3 phases, in our DFT code (96 atoms): 1,375 s on 16 vCPUs (AMD EPYC).", "the phases relaxed again in LDA, in our DFT code, with steps from PET-MAD (96 atoms): 249 s on 8 vCPUs (AMD EPYC).", "LDA relaxations and responses to fields and strains, for 3 phases, in our DFT code (96 atoms): 881 s on 16 vCPUs (AMD EPYC).", "HSE06 relaxations and responses to fields and strains, for 3 phases, in our DFT code (96 atoms): 473 s on one H200."]}